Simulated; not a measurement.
{"formula": "Cu2CdGeSe4", "space_group": "I-42m", "property": "point defect", "of": {"defect": "Li on Cd's site"}, "method": {"name": "r²SCAN supercell at one k-point, searched from several starting structures in PBEsol, corrected for its size, and set against HSE06's band edges", "program": "VASP 6.6.1, with our DFT code for the band edges and the permittivity, and pydefect 0.10.1 for the correction", "known_error": "Twenty-four acceptors' levels were 0.26 eV from measured ones on average, and mostly too deep; formation energies were 0.5 eV off for Schottky and Frenkel pairs, nearly all in halides, and a like calculation of neutral oxygen vacancies was 0.8 eV off."}, "notes": ["Charges from +1 to −1 were calculated, in a supercell of 48 atoms whose images lie 10.7 Å apart. There, at one mean-value k-point, away from Γ, VASP relaxed eight defect structures with PBEsol, and then, with r²SCAN, the best at each charge that the defect held. A relaxation stops, often at its first step in the second functional, once it is predicted to gain under 4 meV more in the first or 8 meV in the second, and that gain is counted. One that runs out of steps may have up to 50 meV left. The size correction (after Kumagai and Oba) uses a static permittivity of 13.2 to 13.5 by axis, from our DFT code's perturbation theory with r²SCAN. That functional gives this crystal a direct gap of only 0.16 eV, so the permittivity is a rough one, from a coarse k-mesh that avoids the points of high symmetry.", "Only the nearest neighbours are listed, so longer bonds may be left out.", "The remaining notes are on the crystal's structure and ground state.", "r²SCAN puts Cu's and Ag's filled d levels too high, so such a compound's gap is typically 0.6 to 1.1 eV too narrow, and can close."], "values": {"host_band_gap_eV": 0.85, "stable_charges": [0, -1], "transition_levels": [{"charges": "0/-1", "above_valence_band_eV": 0.05, "below_conduction_band_eV": 0.8, "kind": "shallow acceptor"}], "formation_energy_with_fermi_level_at_valence_band_top_eV": {"0": 0.63, "-1": 0.68}, "formation_energy_with_fermi_level_in_mid_gap_eV": 0.25, "growth_for_these_energies": {"favours_the_defect": "most", "chemical_potentials_from_elements_at_0_K_eV": {"Li": -2.09, "Cd": -1.05}, "in_equilibrium_with": ["elemental Ge", "solid CdSe from the Materials Project", "solid GeSe₂ from the Materials Project", "solid Li₂CdGeSe₄ from OQMD"]}}, "structure": {"cell": {"a": 5.773, "c": 11.081}, "sites": [["Cu", "4d", 0, 0.5, 0.25], ["Cd", "2a", 0, 0, 0], ["Ge", "2b", 0, 0, 0.5], ["Se", "8i", 0.2307, 0.2307, 0.3648]], "relaxed_in": "r²SCAN", "starting_structure": "a calculated one from the Materials Project"}, "ground_state": {"method": "r²SCAN", "program": "our DFT code", "energy_above_hull_meV_per_atom": 3, "magnetic_order": "none"}, "notes_on_the_results": {"notes": ["Aligned by the mean electrostatic potential, HSE06's valence-band top lies 0.52 eV below r²SCAN's, and its conduction-band bottom 0.16 eV above r²SCAN's, whose gap is 0.16 eV with the supercell's settings. Unless it is said below, a deep level stays put while those edges move, so its depth changes by that edge's shift.", "The level (0/−1) is shallow: no deeper state of its hole was found by a search that began in PBEsol, and a hydrogen-like model with a calculated band mass of 0.65 free-electron masses binds it by roughly 0.05 eV.", "At a charge of −1, it has 4 Se at 2.58 Å, where Cd had 4 Se at 2.66 Å.", "These energies put the crystal 3 meV per atom above its competing phases of other formulas, which is within the functional's error, so it is taken as level with them, which narrows the chemical potentials' range or fixes them.", "With the Fermi level less than 0.17 eV below the conduction-band bottom its energy is below zero, so it would form until it had pushed the Fermi level back.", "The remaining notes are on the crystal's structure and ground state.", "An estimate puts this formula's other structure higher. It rests on a stored DFT result in our DFT code's r²SCAN+rVV10, shifted by a fit to the scale of our DFT code's r²SCAN. Only the shift depends on a structure that a learned potential relaxed."]}, "run_times": {"this_property": ["Our DFT code, r²SCAN single point (8 atoms, 75 k-points): 8 s on 4 vCPUs (AMD EPYC).", "Our DFT code, HSE06 single point with band energies, 2 runs (8 atoms, 75 k-points): 41 s (bands at 1 k-point) and 57 s (bands at 3 k-points) on 16 vCPUs (AMD EPYC).", "Our DFT code, HSE06 single point (8 atoms, 75 k-points): 34 s on 16 vCPUs (AMD EPYC).", "Our DFT code, r²SCAN single point with band energies (8 atoms, 5×5×5 k-mesh, bands at 4 k-points): 15 s on 4 vCPUs (AMD EPYC).", "Our DFT code, r²SCAN DFPT permittivity and Born charges with their ground state (8 atoms, 75 k-points): 18 min on 4 vCPUs (AMD EPYC).", "Our DFT code, r²SCAN DFPT Γ-point phonons with their ground state (8 atoms, 75 k-points): 13 min on 16 vCPUs (AMD EPYC).", "pydefect, finite-size charge corrections, 7 runs: 2 to 3 s each on 4 vCPUs, summing to 17 s.", "Its runs, timed or not, include those on the perfect crystal, and any on an element, but not those behind its hull of competing phases."]}}